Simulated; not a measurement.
{"material": "ErGa₂ on β-Ga₂O₃(100)", "family": "contacts to zinc oxide and gallium oxide", "design": {"semiconductor": "beta-Ga2O3", "face": "(100)", "contact": "ErGa2"}, "name": "ErGa₂ on β-Ga₂O₃(100)", "semiconductor": "beta-Ga2O3", "semiconductor_face": "(100)", "contact": "ErGa2", "contact_structure": "relaxed from COD 1525485", "contact_space_group": "P6/mmm", "spin": "none, so any magnetic order is left out", "terminating_element": null, "segregated_element": null, "method": "Periodic cells of alternating semiconductor and contact, each with two interfaces and its own orientation of the contact, which takes the strain. The learned potential PET-MAD chose each cell's endings and arrangement. The DFT code then relaxed all but the semiconductor's middle in r²SCAN (PAW, 480 eV). That build's own runs of the bulk crystals set its energies and levels against tables of the crystals' lattices, energies of formation and HSE06 band edges. A barrier joins r²SCAN's Fermi level to the bulk's HSE06 band edges through the electrostatic potential in that middle. It and the interface energy are means of the cell's two interfaces. The interface energy is against the bulk semiconductor and the strained contact, whose strain energy is the learned potential's, at the chemical potentials given, which are in the middle of any range that is left free, and against the pure element for any added atoms. That with no reservoir has each cell at the potentials that favour it least, of those that the two crystals allow. A relaxation has settled once its forces are under 0.12 eV/Å and the next step promises under 0.03 eV, or once they are under 0.35 eV/Å and two steps have gained under 0.03 eV.", "check_against_measurements": {"summary": "This method failed its comparison with measurements on such contacts. Against published electron barriers of 28 contacts on ZnO and β-Ga₂O₃, it was 0.57 eV off (root mean square), and 0.28 eV too low on average. The difference between two contacts was 0.75 eV off, which is worse than the 0.25 eV of predicting none, as it makes barriers vary with the metal far more than measured ones do. Compounds and interface energies are unchecked. That comparison came before the search was made to favour stoichiometric faces, and a rerun of most of its cases was still worse than predicting none. The calculated gaps of ZnO and β-Ga₂O₃ are only 2.50 and 4.19 eV, against a measured 3.35 (as quoted in Allen's thesis, University of Canterbury, 2008) and 4.88 (as quoted by Mock et al., Physical Review B 96, 245205, 2017), so hole barriers are probably too low. So these values are this method's, and aren't known to be a real contact's.", "properties": {}}, "notes": ["the 4f electrons of Er are held in the core, as for a trivalent atom", "every interface is clean and at 0 K; the search lets the outer 3 to 4 Å of each crystal mix, which for a reactive metal can take up most or all of the contact, as that may be only 11 Å thick", "the search is short and can miss the lowest arrangement, and the barriers have no image lowering or band bending", "the k-mesh is shifted to leave out the zone's centre, so states at a band's very edge aren't sampled; a negative barrier means that the Fermi level lies in the band, and its size is rough", "the learned potential was given Y in place of Er", "in choosing the cells, any more or less O than a stoichiometric face has was priced at whichever end of the semiconductor's range of chemical potentials favours it least"], "caution": "Some of these results are doubtful; see the notes after them.", "electron_barrier_eV": 0.05, "hole_barrier_eV": 4.13, "hse06_band_gap_eV": 4.19, "interface_energy_J_per_m2": -2.31, "interface_energy_with_no_reservoir_J_per_m2": -0.67, "values_are": "means over the cells", "cells_without_a_result": 0, "barrier_standard_error_eV": 0.27, "barrier_standard_error_is": "from the 0.27 eV by which such a contact's cells usually scatter", "chemical_potentials_against_the_elements_eV": {"Ga": -0.54, "O": -3.12, "Er": -1.08}, "cells": [{"contact_face": "(10-10)", "contact_strains_percent": [5.1, -0.2], "area_angstrom2": 35.3, "formula": "Er13Ga50O56", "electron_barrier_eV": 0.05, "hole_barrier_eV": 4.13, "interface_energy_J_per_m2": -2.31, "k_mesh": [6, 4, 1], "largest_force_eV_per_angstrom": 0.074, "relaxation_settled": true, "thickest_mixed_layer_angstrom": 3.2, "contact_atoms": 29, "contact_atoms_over_3.6_angstrom_from_the_semiconductors": 15, "structure_from_the_learned_potential": {"lattice_angstrom": [[0.0, 5.808, 0.0], [-6.077, 0.0, 0.0], [1.991, -1.794, 46.072]], "species": ["Ga", "Ga", "Ga", "Ga", "Er", "O", "O", "O", "Er", "Er", "O", "O", "O", "Ga", "O", "O", "Ga", "Ga", "Ga", "O", "O", "O", "O", "Ga", "Ga", "Ga", "Ga", "O", "O", "O", "O", "O", "O", "O", "O", "Ga", "Ga", "Ga", "Ga", "O", "O", "O", "O", "Ga", "Ga", "Ga", "Ga", "O", "O", "O", "O", "O", "O", "O", "O", "Ga", "Ga", "Ga", "Ga", "O", "O", "O", "O", "Ga", "Ga", "Ga", "Ga", "O", "O", "O", "O", "O", "O", "O", "O", "Ga", "Ga", "Ga", "Ga", "O", "O", "O", "O", "Ga", "Ga", "Ga", "O", "Ga", "O", "O", "O", "O", "O", "Er", "Er", "O", "O", "Er", "Ga", "Ga", "Er", "Ga", "Ga", "Ga", "Ga", "Er", "Er", "Ga", "Ga", "Ga", "Ga", "Er", "Er", "Ga", "Ga", "Ga", "Ga", "Er", "Er"], "cartesian_positions_angstrom": [[-1.59, 4.546, -17.426], [-4.435, 1.775, -17.363], [-0.422, 2.662, -16.218], [-2.231, 0.905, -16.11], [-4.294, 4.5, -15.217], [-2.824, 0.22, -14.459], [-5.682, 5.61, -14.07], [-3.214, 3.237, -13.916], [-1.354, 4.413, -13.472], [-4.519, 1.531, -13.393], [-0.019, 2.868, -12.825], [-1.609, 4.363, -11.123], [-4.437, 1.522, -11.097], [0.001, 2.92, -10.937], [-1.593, 1.708, -10.966], [-4.504, 4.162, -10.937], [-3.027, 2.962, -10.679], [-1.54, 0.106, -10.035], [-4.537, -0.035, -10.024], [-0.002, 0.059, -9.048], [-3.035, 0.047, -8.985], [-6.08, 2.906, -8.975], [-3.034, 2.905, -8.827], [-4.595, 2.932, -7.847], [-1.479, 2.929, -7.837], [-6.078, 5.764, -7.044], [-3.037, 5.74, -7.036], [-4.574, 4.55, -7.01], [-1.502, 4.545, -6.998], [-4.573, 1.344, -6.9], [-1.503, 1.34, -6.897], [-3.039, 0.151, -5.073], [0.002, 0.154, -5.061], [-3.038, 2.77, -4.931], [0.0, 2.77, -4.931], [-1.519, 1.561, -4.864], [-4.557, 1.561, -4.864], [-3.038, 4.38, -4.054], [0.0, 4.38, -4.054], [-1.519, 4.423, -3.02], [-4.557, 4.423, -3.02], [-1.519, 1.426, -2.931], [-4.557, 1.426, -2.931], [0.0, 1.469, -1.897], [-3.038, 1.469, -1.897], [-1.519, 4.288, -1.087], [-4.557, 4.288, -1.087], [0.0, 3.079, -1.02], [-3.038, 3.079, -1.02], [0.0, 5.69, -0.913], [-3.038, 5.69, -0.913], [-1.519, 4.504, 0.913], [-4.557, 4.504, 0.913], [-1.519, 1.308, 1.02], [-4.557, 1.308, 1.02], [0.0, 0.099, 1.087], [-3.038, 0.099, 1.087], [-1.519, 2.918, 1.897], [-4.557, 2.918, 1.897], [0.0, 2.961, 2.931], [-3.038, 2.961, 2.931], [0.0, 5.772, 3.02], [-3.038, 5.772, 3.02], [-4.557, 0.006, 4.054], [-1.519, 0.006, 4.054], [0.0, 2.826, 4.864], [-3.038, 2.826, 4.864], [-4.557, 1.616, 4.931], [-1.519, 1.616, 4.931], [-4.559, 4.238, 5.082], [-1.517, 4.234, 5.067], [-3.024, 3.046, 6.908], [-0.015, 3.049, 6.913], [-3.026, 5.658, 7.009], [-0.014, 5.645, 7.051], [-4.552, 4.457, 7.034], [-1.526, 4.439, 7.033], [-2.997, 1.46, 7.863], [-0.041, 1.469, 7.866], [-4.556, 1.484, 8.859], [-4.538, 4.33, 8.997], [-1.521, 1.478, 9.008], [-1.54, 4.334, 9.031], [0.007, 4.451, 9.968], [-3.047, 4.28, 10.051], [-4.569, 1.475, 10.713], [-6.018, 0.196, 10.993], [-1.51, 1.45, 10.999], [-6.02, 2.865, 11.027], [-3.092, 2.699, 11.036], [-3.11, 0.069, 11.082], [-1.447, 1.464, 13.012], [-4.774, 1.476, 13.627], [-6.106, 3.16, 13.26], [-3.153, 0.075, 13.361], [-1.481, 4.601, 13.886], [-4.669, 4.531, 14.422], [-0.188, 0.308, 14.709], [-0.81, 2.707, 16.544], [-2.656, 0.93, 16.529], [-3.971, 3.881, 16.386], [-0.804, 4.938, 17.659], [-4.934, 0.962, 17.619], [-2.93, 5.524, 18.885], [-5.637, 2.933, 18.945], [-2.642, 2.729, 20.017], [-5.685, 5.645, 20.343], [-5.714, 2.751, 21.356], [-2.588, 5.756, 21.287], [-1.256, 4.142, 22.522], [-4.212, 1.262, 22.548], [-4.188, 4.211, 23.757], [-1.163, 1.31, 23.745], [-1.11, 4.27, 24.929], [-4.12, 1.365, 24.952], [-2.727, 5.602, 26.229], [-5.78, 2.706, 26.18], [-5.724, 5.642, 27.206], [-2.711, 2.738, 27.175]]}, "structure_relaxed_in_r2scan": {"lattice_angstrom": [[0.0, 5.808, 0.0], [-6.077, 0.0, 0.0], [2.513, -1.774, 45.134]], "species": ["Ga", "Ga", "Ga", "Ga", "Er", "O", "O", "O", "Er", "Er", "O", "O", "O", "Ga", "O", "O", "Ga", "Ga", "Ga", "O", "O", "O", "O", "Ga", "Ga", "Ga", "Ga", "O", "O", "O", "O", "O", "O", "O", "O", "Ga", "Ga", "Ga", "Ga", "O", "O", "O", "O", "Ga", "Ga", "Ga", "Ga", "O", "O", "O", "O", "O", "O", "O", "O", "Ga", "Ga", "Ga", "Ga", "O", "O", "O", "O", "Ga", "Ga", "Ga", "Ga", "O", "O", "O", "O", "O", "O", "O", "O", "Ga", "Ga", "Ga", "Ga", "O", "O", "O", "O", "Ga", "Ga", "Ga", "O", "Ga", "O", "O", "O", "O", "O", "Er", "Er", "O", "O", "Er", "Ga", "Ga", "Er", "Ga", "Ga", "Ga", "Ga", "Er", "Er", "Ga", "Ga", "Ga", "Ga", "Er", "Er", "Ga", "Ga", "Ga", "Ga", "Er", "Er"], "cartesian_positions_angstrom": [[-2.564, 4.14, -16.98], [-4.52, 2.156, -16.757], [-0.864, 2.633, -15.977], [-2.585, 0.633, -15.847], [-4.487, 4.056, -14.418], [-3.033, -0.086, -14.064], [-5.834, 5.553, -13.87], [-3.144, 2.998, -12.986], [-1.422, 4.338, -13.364], [-4.551, 1.226, -13.131], [0.202, 2.943, -12.894], [-1.484, 4.375, -11.08], [-4.496, 1.502, -10.965], [0.054, 2.964, -10.927], [-1.487, 1.714, -10.974], [-4.505, 4.227, -10.888], [-3.002, 2.969, -10.947], [-1.486, 0.133, -10.032], [-4.515, -0.039, -9.901], [0.004, 0.066, -8.962], [-2.967, 0.065, -8.951], [-6.048, 2.92, -8.949], [-3.0, 2.92, -8.948], [-4.523, 2.926, -7.91], [-1.488, 2.93, -7.898], [-6.061, 5.742, -7.032], [-3.003, 5.739, -7.028], [-4.532, 4.538, -7.008], [-1.49, 4.519, -6.958], [-4.54, 1.351, -6.886], [-1.499, 1.35, -6.874], [-3.03, 0.159, -5.039], [0.015, 0.159, -5.039], [-3.038, 2.77, -4.931], [0.0, 2.77, -4.931], [-1.519, 1.561, -4.864], [-4.557, 1.561, -4.864], [-3.038, 4.38, -4.054], [0.0, 4.38, -4.054], [-1.519, 4.423, -3.02], [-4.557, 4.423, -3.02], [-1.519, 1.426, -2.931], [-4.557, 1.426, -2.931], [0.0, 1.469, -1.897], [-3.038, 1.469, -1.897], [-1.519, 4.288, -1.087], [-4.557, 4.288, -1.087], [0.0, 3.079, -1.02], [-3.038, 3.079, -1.02], [0.0, 5.69, -0.913], [-3.038, 5.69, -0.913], [-1.519, 4.504, 0.913], [-4.557, 4.504, 0.913], [-1.519, 1.308, 1.02], [-4.557, 1.308, 1.02], [0.0, 0.099, 1.087], [-3.038, 0.099, 1.087], [-1.519, 2.918, 1.897], [-4.557, 2.918, 1.897], [0.0, 2.961, 2.931], [-3.038, 2.961, 2.931], [0.0, 5.772, 3.02], [-3.038, 5.772, 3.02], [-4.557, 0.006, 4.054], [-1.519, 0.006, 4.054], [0.0, 2.826, 4.864], [-3.038, 2.826, 4.864], [-4.557, 1.616, 4.931], [-1.519, 1.616, 4.931], [-4.566, 4.231, 5.044], [-1.523, 4.23, 5.043], [-3.047, 3.044, 6.882], [-0.012, 3.044, 6.889], [-3.05, 5.682, 6.974], [-0.017, 5.668, 7.014], [-4.564, 4.463, 7.034], [-1.54, 4.459, 7.034], [-3.052, 1.466, 7.909], [-0.02, 1.472, 7.916], [-4.571, 1.485, 8.952], [-4.553, 4.343, 8.963], [-1.54, 1.49, 8.966], [-1.565, 4.339, 8.97], [-0.02, 4.456, 9.926], [-3.061, 4.28, 10.025], [-4.597, 1.456, 10.937], [-6.098, 0.198, 10.906], [-1.527, 1.476, 10.961], [-6.077, 2.905, 10.987], [-3.077, 2.707, 10.985], [-3.077, 0.046, 11.061], [-1.43, 1.514, 12.963], [-4.75, 1.402, 12.999], [-6.08, 3.186, 13.18], [-3.052, 0.071, 13.304], [-1.381, 4.65, 13.712], [-4.604, 4.548, 14.216], [-0.085, 0.336, 14.454], [-0.702, 2.642, 16.401], [-2.534, 1.011, 16.393], [-3.978, 3.904, 16.202], [-0.729, 4.938, 17.328], [-4.847, 0.969, 17.311], [-2.852, 5.393, 18.557], [-5.454, 2.964, 18.642], [-2.53, 2.654, 19.666], [-5.627, 5.621, 20.049], [-5.715, 2.703, 21.021], [-2.562, 5.727, 20.942], [-1.231, 4.133, 22.142], [-4.133, 1.286, 22.166], [-4.157, 4.204, 23.365], [-1.146, 1.288, 23.343], [-1.133, 4.242, 24.525], [-4.067, 1.357, 24.559], [-2.691, 5.61, 25.884], [-5.736, 2.727, 25.695], [-5.666, 5.606, 26.604], [-2.75, 2.779, 26.756]]}}], "notes_on_the_results": {"notes": ["in cell 1 one or more of the contact's atoms have at least four O neighbours, as in their oxide, which the mixed layer's thickness can miss; the barrier is that of this reacted interface", "at electron barriers under 0.31 eV the Fermi level is inside r²SCAN's own conduction band, whose electrons may hold the barrier up", "in its cell the two crystals have mixed, so the interface isn't abrupt: the barrier there is that of the mixed layer found, and not of the contact's own crystal and face, and the interface energy includes the heat of that reaction, as far as this thin cell and short search let it go", "the search could add or remove atoms at the chemical potentials given, as if from a reservoir, and the interface energy includes what that gained; had the two crystals been their only source, with pure elements left over, the same cells would give −0.67 J/m², or less if those elements reacted in turn", "the valence edge is the highest level on the k-mesh, without spin–orbit coupling, so the gap and the hole barrier may be a little over this method's converged values", "the bulk lattices, and any relaxation that isn't's, with its printed forces, are from older builds, which hold a lanthanide's 4f shell in the core by other PAW files: pslibrary's, with an added f projector"]}, "run_times": ["structure search with the learned potential PET-MAD (119 atoms): 430 s on 16 vCPUs (AMD EPYC).", "r²SCAN relaxation (119 atoms): 278 s on 16 vCPUs (Intel Xeon).", "r²SCAN single point of a contact's cell (119 atoms): 194 s on 16 vCPUs (Intel Xeon).", "r²SCAN single point of the bulk semiconductor in the DFT code (10 atoms): 6 s on 16 vCPUs (AMD EPYC).", "r²SCAN single points of the bulk references in the DFT code, 5 runs (2 to 10 atoms): 3 to 8 s each on 8 vCPUs (AMD EPYC, Intel Xeon)."]}